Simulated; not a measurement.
{"reaction": "Ga(OEt)3 → Ga(OEt)2 + OEt", "what": "Loss of OEt from triethoxogallium as a radical, in the gas", "ligands": {"OEt": "ethoxo"}, "about": "Each species is calculated as one uncharged molecule in vacuum, in its lowest form found, whatever its form in a real solid, liquid or vapour. Molecules are chosen to fill series, and some have never been made.", "series": ["Loss of OEt from M(OEt)3 as a radical, in the gas", "Loss of X from GaX3 as a radical, in the gas", "Loss of OEt from Ga(OEt)Z2 as a radical, in the gas"], "method": {"program": "The DFT code, in Gaussian basis sets, with all electrons and scalar relativity (X2C).", "structures": "Shapes, conformers and spins were searched with the learned potential OrbMol-v2. The lowest few of each spin were then relaxed in PBE0-D3(BJ), which also gave the harmonic vibrations. That used x2c-TZVPPall on C and H, and the energies' basis on other atoms.", "energies": "Single points on those structures, each with a search for lower electronic states, in x2c-TZVPPall (quadruple zeta from K on) with added diffuse functions, and with no counterpoise correction. Open shells are unrestricted, and so is a singlet where that lowers it. Each species has the spin that is lowest in ωB97M-V, which is the main method. ωB97M(2) is a double hybrid.", "CCSD(T)": "On restricted Hartree–Fock orbitals, in x2c-TZVPPall, plus MP2's change on going to x2c-QZVPPall with added diffuse functions. Hf to Hg instead have cc-pwCVTZ-PP and cc-pwCVQZ-PP, with core potentials. The valence is correlated, with any shells just under it, and the rest is frozen. It isn't extrapolated to a complete basis.", "thermal_terms": "An ideal gas at 1 bar, of rigid rotors with PBE0-D3(BJ)'s unscaled harmonic vibrations. The entropy of modes under about 100 cm⁻¹ is damped by Grimme's formula. Only one conformer counts, so entropies and free energies of floppy molecules are rough. All the methods share these terms, and the spin–orbit shift.", "charges_and_bond_orders": "Intrinsic charges and spin populations come from the DFT code's own form of intrinsic atomic orbitals, and bond orders are Wiberg–Mayer indices in similar orbitals.", "spin_orbit_coupling": "Only degenerate radicals' first-order lowering is counted, from their PBE0 orbitals, or for a free atom from the DFT code's built-in PBE atom."}, "check_against_measurements": "This reaction counts as unchecked, as the check had too few cases like it. On 36 measured main-group bond enthalpies (nearly all to H, halogens or alkyls, and none of them to Ga or In), ωB97M-V is off by a mean of 10 kJ/mol (3.1%), and passes the marks that were set beforehand.", "check_of_the_search": "Of 139 random reactions that were searched again, with 2.5 times the effort and other random starts, 0 of 263 species and 2 of 32 saddles came out over 4 kJ/mol lower. The largest fall in a barrier was 41 kJ/mol (13%). The reaction enthalpies moved by a mean of 0.1 kJ/mol (0.04%). That leaves out 1 whose repeat hadn't ended.", "products_less_reactants": {"enthalpy_at_298_K_kJ_per_mol": {"ωB97M-V": 361.4, "PBE0-D3(BJ)": 342.5, "r²SCAN-D4": 336.3, "ωB97M(2)": 373.4, "CCSD(T)": 383.5}, "agreement": "The 5 values agree on its sign. They span 47 kJ/mol, or 13% of ωB97M-V's.", "its_parts_kJ_per_mol": {"ωB97M-V electronic energy": 377.6, "spin–orbit shift": 0.0, "PBE0-D3(BJ) zero-point energy": -18.7, "heating to 298 K": 2.5}, "PBE0-D3(BJ)_entropy_at_298_K_J_per_mol_K": 203, "ωB97M-V_Gibbs_energy_at_1_bar_kJ_per_mol": {"298 K": 301, "500 K": 257, "700 K": 214}, "D3(BJ)_dispersion's_part_of_PBE0's_value_kJ_per_mol": 11.2}, "the_broken_bond_in_PBE0-D3(BJ)": {"ligand": "OEt", "distances_Å": {"Ga–O": 1.766}, "bond_order": 0.85, "relaxed_force_constant_N_per_m": 379, "ligand's_intrinsic_charge_e": -0.41, "ligand's_Bader_charge_e": -0.62, "electronic_energy_to_part_the_unrelaxed_fragments_kJ_per_mol": 372, "their_relaxation_afterwards_kJ_per_mol": {"the rest": -7, "the ligand": -7}}, "ceilings_on_the_rate": {"method": "A rough ceiling, as no path was searched: the equilibrium constant, times the rate at which the two products would rejoin if every collision of hard spheres 5 Å across did so, and at most kT/h. A barrier to rejoining, a change of spin or the need to line up makes the real rate lower, perhaps by powers of ten. It's the forward rate alone, in the high-pressure limit, so a small molecule at a reactor's pressure can be far slower, and a surface far faster. The rates aren't checked against measurements, and an error of 10 kJ/mol changes one 8-fold at 300 °C. The methods share their entropies, whose error can be tenfold too, and isn't in the spread.", "200 °C": {"log10_of_the_rate_per_s": {"ωB97M-V": -19.3, "PBE0-D3(BJ)": -17.2, "r²SCAN-D4": -16.5, "ωB97M(2)": -20.6, "CCSD(T)": -21.7}, "spread_across_methods_in_powers_of_ten": 5.2, "in_ωB97M-V": {"set_by": "the products' parting", "ΔH_kJ_per_mol": 361, "log10_of_the_prefactor_of_exp(−ΔH/RT)_per_s": 20.6}}, "300 °C": {"log10_of_the_rate_per_s": {"ωB97M-V": -12.3, "PBE0-D3(BJ)": -10.5, "r²SCAN-D4": -10.0, "ωB97M(2)": -13.4, "CCSD(T)": -14.3}, "spread_across_methods_in_powers_of_ten": 4.3, "in_ωB97M-V": {"set_by": "the products' parting", "ΔH_kJ_per_mol": 360, "log10_of_the_prefactor_of_exp(−ΔH/RT)_per_s": 20.5}}, "400 °C": {"log10_of_the_rate_per_s": {"ωB97M-V": -7.3, "PBE0-D3(BJ)": -5.9, "r²SCAN-D4": -5.4, "ωB97M(2)": -8.3, "CCSD(T)": -9.1}, "spread_across_methods_in_powers_of_ten": 3.7, "in_ωB97M-V": {"set_by": "the products' parting", "ΔH_kJ_per_mol": 359, "log10_of_the_prefactor_of_exp(−ΔH/RT)_per_s": 20.5}}}, "species": [{"species": "Ga(OEt)3", "name": "triethoxogallium", "formula": "C6H15GaO3", "spin": "singlet", "starts_relaxed": {"by the learned potential": 48, "by DFT, until clearly higher": 3}, "in_PBE0-D3(BJ)": {"bonds_to_the_centre": [{"ligand": "OEt", "count": 3, "distances_Å": {"Ga–O": 1.766}, "bond_order": 0.85, "relaxed_force_constant_N_per_m": 379, "ligand's_intrinsic_charge_e": -0.41}], "angles_degrees": {"O–Ga–O": [120]}, "centre's_charge_e": {"intrinsic": 1.22, "Bader": 1.87}, "dipole_moment_D": 0.41, "highest_filled_level_eV": -7.79, "orbital_gap_eV": 7.15, "zero_point_energy_kJ_per_mol": 554.2, "entropy_at_298_K_J_per_mol_K": 499, "strongest_harmonic_infrared_bands_[cm⁻¹,km/mol]": [[651, 171], [1102, 207], [1134, 480], [3016, 190], [3117, 99]], "atoms_Å": "Ga 0.000 0.000 0.000; C 0.757 3.216 0.388; C 1.743 2.085 0.581; O 1.120 0.896 1.030; H 0.044 2.974 -0.404; H 0.208 3.407 1.312; H 1.275 4.134 0.100; H 2.293 1.908 -0.351; H 2.479 2.354 1.344; C -2.602 0.003 -2.071; C -1.167 -0.161 -2.519; O -0.254 0.510 -1.671; H -3.284 -0.476 -2.778; H -2.864 1.061 -2.005; H -2.755 -0.461 -1.093; H -1.033 0.268 -3.517; H -0.920 -1.227 -2.591; C -1.247 -0.900 2.939; C -0.645 -1.874 1.952; O -0.800 -1.452 0.610; H -2.304 -0.738 2.722; H -1.160 -1.282 3.959; H -0.726 0.061 2.898; H -1.145 -2.845 2.028; H 0.414 -2.037 2.187"}}, {"species": "Ga(OEt)2", "name": "diethoxogallium", "formula": "C4H10GaO2", "spin": "doublet", "⟨S²⟩_in_ωB97M-V": 0.755, "starts_relaxed": {"by the learned potential": 36, "by DFT, until clearly higher": 3}, "in_PBE0-D3(BJ)": {"bonds_to_the_centre": [{"ligand": "OEt", "count": 2, "distances_Å": {"Ga–O": 1.793}, "bond_order": 0.92, "relaxed_force_constant_N_per_m": 304, "ligand's_intrinsic_charge_e": -0.38}], "angles_degrees": {"O–Ga–O": [112]}, "centre's_charge_e": {"intrinsic": 0.76, "Bader": 1.19}, "centre's_intrinsic_spin_population": 0.66, "dipole_moment_D": 2.03, "highest_filled_level_eV": -6.16, "orbital_gap_eV": 3.03, "zero_point_energy_kJ_per_mol": 366.4, "entropy_at_298_K_J_per_mol_K": 423, "strongest_harmonic_infrared_bands_[cm⁻¹,km/mol]": [[584, 82], [1100, 110], [1132, 312], [3003, 155], [3110, 97]], "atoms_Å": "Ga 0.000 0.000 0.000; C 2.166 1.337 2.379; C 2.545 0.564 1.135; O 1.627 0.748 0.085; H 2.049 2.397 2.148; H 1.221 0.970 2.790; H 2.932 1.232 3.151; H 3.515 0.911 0.762; H 2.666 -0.500 1.377; C -2.108 -1.207 -2.496; C -2.194 0.136 -1.806; O -0.935 0.615 -1.401; H -3.088 -1.521 -2.862; H -1.745 -1.975 -1.806; H -1.421 -1.158 -3.343; H -2.602 0.882 -2.496; H -2.890 0.078 -0.959"}}, {"species": "OEt", "name": "ethoxyl radical", "formula": "C2H5O", "smiles": "CC[O]", "spin": "doublet", "⟨S²⟩_in_ωB97M-V": 0.754}], "run_times": ["search over shapes, conformers and spins, with the learned potential OrbMol-v2, 3 runs (8 to 25 atoms): 22 to 188 s each on 4 vCPUs (AMD EPYC, Intel Xeon).", "PBE0-D3(BJ) relaxations and vibrations, in the DFT code, 2 runs (17 to 25 atoms): 340 to 454 s each on 8 vCPUs (AMD EPYC).", "single points in four functionals, with PBE0's charges and bond orders, in the DFT code, 2 runs (17 to 25 atoms): 79 to 186 s each on 8 vCPUs (AMD EPYC).", "PBE0-D3(BJ) relaxations and vibrations, in the DFT code (8 atoms): 45 s on 4 vCPUs (AMD EPYC).", "single points in four functionals, with PBE0's charges and bond orders, in the DFT code (8 atoms): 31 s on 4 vCPUs (AMD EPYC).", "CCSD(T) in a triple-zeta basis, and MP2 in a quadruple-zeta one, in the DFT code (25 atoms): 36 s on one H200.", "CCSD(T) in a triple-zeta basis, and MP2 in a quadruple-zeta one, in the DFT code, in which at least one calculation stopped for want of memory (17 atoms): 173 s on 16 vCPUs (Intel Xeon).", "CCSD(T) in a triple-zeta basis, and MP2 in a quadruple-zeta one, in the DFT code (17 atoms): 671 s on 32 vCPUs (AMD EPYC).", "CCSD(T) in a triple-zeta basis, and MP2 in a quadruple-zeta one, in the DFT code (8 atoms): 27 s on 8 vCPUs (AMD EPYC).", "PBE0-D3(BJ) single points of the two unrelaxed fragments, in the DFT code (17 atoms): 12 s on 8 vCPUs (AMD EPYC)."]}